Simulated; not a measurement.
{"formula": "RbEuIrH6", "space_group": "F-43m", "property": "band gap and magnetic moments under pressure", "method": {"name": "r²SCAN, from cells of slightly less and more volume with the shape and atoms relaxed, at 0 K", "program": "dft", "known_error": "In our tests of r²SCAN on nine mostly stiff crystals without moments, the gap's dE/d ln V was on average 1.0 eV from the measured one and its dE/dP 7 meV per GPa, though a soft crystal's error per GPa can be many times that, and those tests say nothing of a magnet's slopes."}, "notes": ["The slopes leave out spin–orbit coupling, which can change them.", "The remaining notes are on the crystal's structure and ground state.", "r²SCAN can make the volume of a compound of divalent Eu 5% too small.", "r²SCAN puts europium's filled 4f states too high, so the real gap may be much wider than r²SCAN's.", "With spin–orbit coupling a gap in r²SCAN is usually too narrow, so it needn't be nearer the real one than the gap without.", "r²SCAN can choose the wrong magnetic order, or give one to a crystal that really has none."], "values": {"gap_slope_with_pressure_meV_per_GPa": -72.6, "gap_slope_with_log_volume_eV": 2.65, "least_direct_gap_slope_with_log_volume_eV": 2.63, "log_moment_slope_with_log_volume": 0.01, "hydrostatic_bulk_modulus_GPa": 36.5}, "structure": {"cell": {"a": 7.87}, "sites": [["Rb", "4a", 0, 0, 0], ["Eu", "4b", 0.5, 0.5, 0.5], ["Ir", "4c", 0.25, 0.25, 0.25], ["H", "24g", 0.0368, 0.25, 0.25]], "relaxed_in": "r²SCAN", "starting_structure": "a calculated one, made by putting other elements into a structure from the Materials Project or the Crystallography Open Database and relaxing it with the learned potential PET-OMat"}, "ground_state": {"method": "r²SCAN", "program": "dft", "energy_above_hull_meV_per_atom": 10, "band_gap_eV": 0.64, "band_gap_with_spin_orbit_eV": 0.36, "magnetic_order": "ferromagnetic"}, "notes_on_the_results": {"notes": ["With 2% less and more volume (steps of 0.02 in ln V), and the shape and atoms relaxed, in the same magnetic order, the pressure changes by +0.76 and −0.70 GPa, which is a bulk modulus of 36.5 GPa.", "The r²SCAN gap changes by −52 meV when squeezed and by +54 meV when stretched, so dE/d ln V is 2.65 eV and dE/dP is −72.6 meV per GPa.", "The gap stays direct, so the least direct gap has nearly the same slope.", "The integral of the spin density's size, which is 0.79 μB per atom, changes by −0.03% when squeezed and by +0.02% when stretched, so d ln m/d ln V is 0.01. The net moment doesn't change."]}, "run_times": {"this_property": ["r²SCAN relaxation in a fixed cell, 3 runs (9 atoms, 7×7×7 k-mesh, spin-polarised): from 5 s (3 steps) to 22 s (1 step) on 16 vCPUs, summing to 42 s.", "r²SCAN single point with band energies, 3 runs (9 atoms, 7×7×7 k-mesh, spin-polarised): from 17 s (bands at 23 k-points) to 17 s (bands at 25 k-points) on 4 vCPUs (Intel Xeon), summing to 51 s.", "Together these used 15 vCPU-minutes."]}}